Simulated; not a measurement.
{"reaction": "Zn(NEtMe)2 + H2S → Zn(NEtMe)(SH) + HNEtMe", "what": "Exchange of NEtMe in bis(ethylmethylamido)zinc with H2S, in the gas", "ligands": {"NEtMe": "ethylmethylamido", "SH": "sulfanyl"}, "about": "Each species is calculated as one uncharged molecule in vacuum, in its lowest form found, whatever its form in a real solid, liquid or vapour. Molecules are chosen to fill series, and some have never been made.", "series": ["Exchange of X in ZnX2 with H2S, in the gas", "Exchange of NEtMe in Zn(NEtMe)2 with a co-reactant, in the gas"], "method": {"program": "The DFT code, in Gaussian basis sets, with all electrons and scalar relativity (X2C).", "structures": "Shapes, conformers and spins were searched with the learned potential OrbMol-v2. The lowest few of each spin were then relaxed in PBE0-D3(BJ), which also gave the harmonic vibrations. That used x2c-TZVPPall on C and H, and the energies' basis on other atoms.", "energies": "Single points on those structures, each with a search for lower electronic states, in x2c-TZVPPall (quadruple zeta from K on) with added diffuse functions, and with no counterpoise correction. Open shells are unrestricted, and so is a singlet where that lowers it. Each species has the spin that is lowest in ωB97M-V, which is the main method. ωB97M(2) is a double hybrid.", "CCSD(T)": "On restricted Hartree–Fock orbitals, in x2c-TZVPPall, plus MP2's change on going to x2c-QZVPPall with added diffuse functions. Hf to Hg instead have cc-pwCVTZ-PP and cc-pwCVQZ-PP, with core potentials. The valence is correlated, with any shells just under it, and the rest is frozen. It isn't extrapolated to a complete basis.", "thermal_terms": "An ideal gas at 1 bar, of rigid rotors with PBE0-D3(BJ)'s unscaled harmonic vibrations. The entropy of modes under about 100 cm⁻¹ is damped by Grimme's formula. Only one conformer counts, so entropies and free energies of floppy molecules are rough. All the methods share these terms, and the spin–orbit shift.", "charges_and_bond_orders": "Intrinsic charges and spin populations come from the DFT code's own form of intrinsic atomic orbitals, and bond orders are Wiberg–Mayer indices in similar orbitals.", "spin_orbit_coupling": "Only degenerate radicals' first-order lowering is counted, from their PBE0 orbitals, or for a free atom from the DFT code's built-in PBE atom."}, "check_against_measurements": "This reaction counts as unchecked, as the check had too few cases like it. On 30 measured exchange enthalpies (nearly all the mean, per ligand, of replacing all of a centre's halides, methyls or hydrides with HF or water), ωB97M-V is off by a mean of 5 kJ/mol (11%), and passes the marks that were set beforehand.", "check_of_the_search": "Of 139 random reactions that were searched again, with 2.5 times the effort and other random starts, 0 of 263 species and 2 of 32 saddles came out over 4 kJ/mol lower. The largest fall in a barrier was 41 kJ/mol (13%). The reaction enthalpies moved by a mean of 0.1 kJ/mol (0.04%). That leaves out 1 whose repeat hadn't ended.", "products_less_reactants": {"enthalpy_at_298_K_kJ_per_mol": {"ωB97M-V": -77.9, "PBE0-D3(BJ)": -81.7, "r²SCAN-D4": -76.7, "ωB97M(2)": -74.3, "CCSD(T)": -67.0}, "agreement": "The 5 values agree on its sign. They span 15 kJ/mol, or 19% of ωB97M-V's.", "its_parts_kJ_per_mol": {"ωB97M-V electronic energy": -88.7, "spin–orbit shift": 0.0, "PBE0-D3(BJ) zero-point energy": 14.3, "heating to 298 K": -3.4}, "PBE0-D3(BJ)_entropy_at_298_K_J_per_mol_K": 32, "ωB97M-V_Gibbs_energy_at_1_bar_kJ_per_mol": {"298 K": -87, "500 K": -96, "700 K": -104}, "D3(BJ)_dispersion's_part_of_PBE0's_value_kJ_per_mol": 5.4}, "barrier": {"path": "One step, in the reactant's spin, in which one molecule of the co-reactant binds to the centre, and passes a hydrogen to the leaving ligand's donor atom. No other mechanism was searched, and one may be faster. Any complex of the two reactants isn't calculated here. Where a Lewis acid meets a base such as NH3 or H2O, the barrier from their complex can be higher by 100 kJ/mol or more.", "search": "It's the lowest found in 40 tries with the learned potential OrbMol-v2, refined in PBE0-D3(BJ). It was followed downhill to both sides in PBE0-D3(BJ) too. ", "check_against_measurements": "This kind of step is unchecked, as the check had no such case. A check on 9 measured activation energies (of β-hydride elimination from alkyls of B, Al and Ga, and of the decay of SiH4, Si2H6 and GeH4) missed its marks, as only 5 gave a saddle in PBE0. With ωB97M-V added for such saddles, 9 of the same cases give one, and ωB97M-V is off by a mean of 10 kJ/mol (6.3%), and most on Si2H6, whose saddle lies under its products. Its changes between like molecules are 83% off, and too few are clear for a verdict.", "notes": ["The saddle lies below the separate reactants, which first bind to each other."], "from_the_separate_reactants_to_the_saddle_without_tunnelling": {"enthalpy_at_298_K_kJ_per_mol": {"ωB97M-V": -11.6, "PBE0-D3(BJ)": -23.8, "r²SCAN-D4": -24.7, "ωB97M(2)": -11.4, "CCSD(T)": -14.0}, "agreement": "The 5 values agree on its sign. They span 13 kJ/mol, or 114% of ωB97M-V's.", "its_parts_kJ_per_mol": {"ωB97M-V electronic energy": -12.3, "spin–orbit shift": 0.0, "PBE0-D3(BJ) zero-point energy": 4.5, "heating to 298 K": -3.8}, "PBE0-D3(BJ)_entropy_at_298_K_J_per_mol_K": -155, "ωB97M-V_Gibbs_energy_at_1_bar_kJ_per_mol": {"298 K": 35, "500 K": 67, "700 K": 99}, "D3(BJ)_dispersion's_part_of_PBE0's_value_kJ_per_mol": -14.7}, "saddle_in_PBE0-D3(BJ)": {"imaginary_wavenumber_cm⁻¹": 64, "breaking": [{"bond": "S–H", "length_Å": 1.416, "order": 0.78}, {"bond": "Zn–N", "length_Å": 1.864, "order": 0.43}], "forming": [{"bond": "N–H", "length_Å": 1.769, "order": 0.18}, {"bond": "Zn–S", "length_Å": 2.946, "order": 0.08}], "moving_hydrogen's_intrinsic_charge_e": 0.14, "centre's_intrinsic_charge_e": 1.33, "atoms_Å": "Zn 0.000 0.000 0.000; C -1.196 -0.501 2.677; C -0.909 0.974 2.504; N -0.314 1.275 1.232; C -0.030 2.672 1.055; H -0.276 -1.090 2.608; H -1.891 -0.858 1.910; H -1.646 -0.707 3.649; H -0.249 1.309 3.322; H -1.848 1.540 2.633; H -0.940 3.288 1.121; H 0.666 3.048 1.821; H 0.423 2.855 0.080; C 2.414 -1.954 -0.085; C 1.156 -2.508 -0.720; N 0.247 -1.460 -1.132; C -0.922 -1.994 -1.794; H 2.186 -1.389 0.825; H 3.097 -2.757 0.196; H 2.940 -1.287 -0.772; H 1.429 -3.105 -1.603; H 0.673 -3.212 -0.022; H -1.561 -1.187 -2.162; H -0.632 -2.603 -2.660; H -1.539 -2.634 -1.143; S 1.148 1.195 -2.435; H 0.900 -0.170 -2.151; H -0.057 1.364 -3.000"}}, "rates": {"method": "Transition-state theory for this one path, with no tunnelling or recrossing, for a free precursor molecule in 100 Pa of the co-reactant. It's capped where the step or its reverse would outrun the collisions of hard spheres 5 Å across. Where the two bind by over about 90 kJ/mol, most of the precursor can be held as their complex, and reacts more slowly than this. It's the forward rate alone, in the high-pressure limit, so a small molecule at a reactor's pressure can be far slower, and a surface far faster. The rates aren't checked against measurements, and an error of 10 kJ/mol changes one 8-fold at 300 °C. The methods share their entropies, whose error can be tenfold too, and isn't in the spread.", "200 °C": {"log10_of_the_rate_per_s": {"ωB97M-V": 3.1, "PBE0-D3(BJ)": 4.4, "r²SCAN-D4": 4.5, "ωB97M(2)": 3.0, "CCSD(T)": 3.3}, "spread_across_methods_in_powers_of_ten": 1.5, "in_ωB97M-V": {"set_by": "the saddle", "ΔH_kJ_per_mol": -11, "log10_of_the_prefactor_of_exp(−ΔH/RT)_per_s": 1.8}}, "300 °C": {"log10_of_the_rate_per_s": {"ωB97M-V": 2.9, "PBE0-D3(BJ)": 4.0, "r²SCAN-D4": 4.1, "ωB97M(2)": 2.9, "CCSD(T)": 3.1}, "spread_across_methods_in_powers_of_ten": 1.2, "in_ωB97M-V": {"set_by": "the saddle", "ΔH_kJ_per_mol": -10, "log10_of_the_prefactor_of_exp(−ΔH/RT)_per_s": 1.9}}, "400 °C": {"log10_of_the_rate_per_s": {"ωB97M-V": 2.8, "PBE0-D3(BJ)": 3.7, "r²SCAN-D4": 3.8, "ωB97M(2)": 2.8, "CCSD(T)": 3.0}, "spread_across_methods_in_powers_of_ten": 1.0, "in_ωB97M-V": {"set_by": "the saddle", "ΔH_kJ_per_mol": -10, "log10_of_the_prefactor_of_exp(−ΔH/RT)_per_s": 2.0}}}, "species": [{"species": "Zn(NEtMe)2", "name": "bis(ethylmethylamido)zinc", "formula": "C6H16N2Zn", "spin": "singlet", "starts_relaxed": {"by the learned potential": 32, "by DFT, until clearly higher": 3}, "in_PBE0-D3(BJ)": {"bonds_to_the_centre": [{"ligand": "NEtMe", "count": 2, "distances_Å": {"Zn–N": 1.795}, "bond_order": 0.53, "relaxed_force_constant_N_per_m": 357, "ligand's_intrinsic_charge_e": -0.67}], "angles_degrees": {"N–Zn–N": [179]}, "centre's_charge_e": {"intrinsic": 1.34, "Bader": 1.06}, "dipole_moment_D": 0.23, "highest_filled_level_eV": -5.64, "orbital_gap_eV": 5.38, "zero_point_energy_kJ_per_mol": 575.3, "entropy_at_298_K_J_per_mol_K": 479, "strongest_harmonic_infrared_bands_[cm⁻¹,km/mol]": [[1219, 136], [1284, 142], [2937, 202], [2951, 496], [3095, 112]], "atoms_Å": "Zn 0.000 0.000 0.000; C -2.312 0.537 1.847; C -1.279 1.637 1.951; N -0.166 1.435 1.065; C 0.815 2.482 1.147; H -1.878 -0.435 2.101; H -2.718 0.476 0.833; H -3.146 0.714 2.528; H -0.931 1.706 2.996; H -1.763 2.605 1.736; H 0.387 3.465 0.893; H 1.241 2.573 2.159; H 1.645 2.303 0.460; C -1.052 -0.258 -2.806; C -0.294 -1.504 -2.403; N 0.202 -1.437 -1.056; C 0.914 -2.622 -0.661; H -0.411 0.627 -2.750; H -1.419 -0.334 -3.830; H -1.916 -0.097 -2.154; H -0.956 -2.379 -2.520; H 0.537 -1.664 -3.111; H 1.275 -2.543 0.367; H 0.279 -3.520 -0.716; H 1.790 -2.812 -1.301"}}, {"species": "H2S", "name": "hydrogen sulfide", "formula": "H2S", "smiles": "S", "spin": "singlet"}, {"species": "Zn(NEtMe)(SH)", "name": "(ethylmethylamido)(sulfanyl)zinc", "formula": "C3H9NSZn", "spin": "singlet", "starts_relaxed": {"by the learned potential": 32, "by DFT, until clearly higher": 1}, "in_PBE0-D3(BJ)": {"bonds_to_the_centre": [{"ligand": "NEtMe", "count": 1, "distances_Å": {"Zn–N": 1.799}, "bond_order": 0.51, "relaxed_force_constant_N_per_m": 354, "ligand's_intrinsic_charge_e": -0.68}, {"ligand": "SH", "count": 1, "distances_Å": {"Zn–S": 2.137}, "bond_order": 0.61, "relaxed_force_constant_N_per_m": 222, "ligand's_intrinsic_charge_e": -0.6}], "angles_degrees": {"N–Zn–S": [178]}, "centre's_charge_e": {"intrinsic": 1.28, "Bader": 0.96}, "dipole_moment_D": 1.7, "highest_filled_level_eV": -5.93, "orbital_gap_eV": 5.31, "zero_point_energy_kJ_per_mol": 311.6, "entropy_at_298_K_J_per_mol_K": 409, "strongest_harmonic_infrared_bands_[cm⁻¹,km/mol]": [[1218, 70], [1280, 64], [2946, 83], [2961, 241], [3095, 51]], "atoms_Å": "Zn 0.000 0.000 0.000; C -2.177 -2.052 0.022; C -2.490 -0.968 -0.986; N -1.475 0.050 -1.028; C -1.753 1.092 -1.979; H -2.097 -1.639 1.032; H -2.958 -2.813 0.040; H -1.235 -2.554 -0.222; H -3.467 -0.520 -0.740; H -2.613 -1.425 -1.982; H -2.698 1.610 -1.755; H -0.963 1.846 -1.982; H -1.836 0.701 -3.004; S 1.747 0.019 1.230; H 2.488 -0.674 0.348"}}, {"species": "HNEtMe", "name": "ethylmethylamine", "formula": "C3H9N", "smiles": "CCNC", "spin": "singlet"}], "run_times": ["search over shapes, conformers and spins, with the learned potential OrbMol-v2, 4 runs (3 to 25 atoms): 16 to 89 s each on 4 vCPUs (AMD EPYC).", "PBE0-D3(BJ) relaxations and vibrations, in the DFT code, 2 runs (15 to 25 atoms): 121 to 481 s each on 8 vCPUs (AMD EPYC).", "single points in four functionals, with PBE0's charges and bond orders, in the DFT code, 2 runs (15 to 25 atoms): 84 to 199 s each on 8 vCPUs (AMD EPYC).", "PBE0-D3(BJ) relaxations and vibrations, in the DFT code, 2 runs (3 to 13 atoms): 8 to 25 s each on 4 vCPUs (AMD EPYC).", "single points in four functionals, with PBE0's charges and bond orders, in the DFT code, 2 runs (3 to 13 atoms): 10 to 39 s each on 4 vCPUs (AMD EPYC).", "CCSD(T) in a triple-zeta basis, and MP2 in a quadruple-zeta one, in the DFT code, 2 runs (25 to 28 atoms): 27 to 44 s each on one H200.", "CCSD(T) in a triple-zeta basis, and MP2 in a quadruple-zeta one, in the DFT code (3 atoms): 7 s on 4 vCPUs (AMD EPYC).", "CCSD(T) in a triple-zeta basis, and MP2 in a quadruple-zeta one, in the DFT code (15 atoms): 217 s on 16 vCPUs (AMD EPYC).", "CCSD(T) in a triple-zeta basis, and MP2 in a quadruple-zeta one, in the DFT code (13 atoms): 26 s on 8 vCPUs (AMD EPYC).", "search for the saddle point, with the learned potential OrbMol-v2 (28 atoms): 313 s on 4 vCPUs (Intel Xeon).", "PBE0-D3(BJ) saddle search and vibrations, in the DFT code (28 atoms): 448 s on 16 vCPUs (AMD EPYC).", "single points in four functionals, with PBE0's charges and bond orders, in the DFT code (28 atoms): 234 s on 16 vCPUs (Intel Xeon)."]}